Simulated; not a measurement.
{"formula": "V5GaSi2", "space_group": "I4/mcm", "property": "orbital make-up of the electronic states", "method": {"name": "r²SCAN, with Löwdin's projections of the states", "program": "our DFT code", "known_error": "In our tests on 61 crystals, our DFT code and VASP agreed within 0.05 eV on a centre and 1 point on a share nine times in ten, but another choice of orbitals often changes a share by 10 to 60% of itself, and typically moves a centre by 0.1 eV, or by 0.3 for an early metal's d and 0.7 for a metal's p."}, "notes": ["Our DFT code projects the states on free atoms' orbitals, made orthogonal by Löwdin's method, and our own script averages over energy, so counts and shares are approximate.", "A shell's centre is the mean energy of the middle 80% of its filled states, over all its element's atoms, and its marks are the means around their 10% and 90% points. Its count includes its share of the bonds, so a formally empty shell has one too.", "Energies are from the Fermi level, and states are counted down to −17 eV. A shell may have gaps between its marks, so its centre is a mean and needn't be a level. Weight in a distant band can pull a mark far out, and the centre too.", "Densities of states are of both spins, and are converged to about 5%, except beside narrow peaks and in dips. Those at the Fermi level are averaged over about 0.1 eV, so beside a steep edge they take in its tail.", "The rest of the states lies in shells that aren't named, such as most elements' outer s, or in no orbital, as between the atoms. Most metals' empty p shells aren't projected on, so their neighbours' counts and shares take in part of that weight."], "values": {"filled_shells": {"V 3d": {"electrons_per_atom": 4.0, "centre_eV": -1.82, "lower_mark_eV": -4.6, "upper_mark_eV": -0.6}, "Ga 4s": {"electrons_per_atom": 1.2, "centre_eV": -7.21, "lower_mark_eV": -8.3, "upper_mark_eV": -4.5}, "Ga 4p": {"electrons_per_atom": 2.6, "centre_eV": -2.81, "lower_mark_eV": -5.5, "upper_mark_eV": -1.4}, "Si 3p": {"electrons_per_atom": 3.0, "centre_eV": -4.02, "lower_mark_eV": -7.4, "upper_mark_eV": -2.0}}, "states_at_the_fermi_level_per_eV_per_atom": 0.4, "mean_states_per_eV_per_atom_in_ranges_from_the_fermi_level": {"−1.5 to 0 eV": 0.9, "−0.3 to 0 eV": 0.37, "0 to 0.3 eV": 0.46, "0 to 1.5 eV": 1.13}, "shares_at_the_fermi_level_percent": {"V 3d": 91, "Si 3p": 3, "Ga 4p": 1, "the rest": 4}, "states_at_the_fermi_level_per_eV_per_atom_of_its_element": {"V 3d": 0.58, "Ga 4s": 0.004, "Ga 4p": 0.04, "Si 3p": 0.052}}, "structure": {"cell": {"a": 6.225, "c": 10.977}, "sites": [["V", "4c", 0, 0, 0], ["V", "16l", 0.1646, 0.6646, 0.1503], ["Ga", "4a", 0, 0, 0.25], ["Si", "8h", 0.3673, 0.8673, 0]], "relaxed_in": "r²SCAN", "starting_structure": "a calculated one from the Alexandria database"}, "ground_state": {"method": "r²SCAN", "program": "our DFT code", "energy_above_hull_meV_per_atom": 37, "magnetic_order": "none"}, "notes_on_the_results": {"notes": ["Within 1.5 eV of the Fermi level the density of states, per eV and atom and averaged over about 0.1 eV, is highest (1.97) at +1.25 eV. Within 1.5 eV of the Fermi level it is lowest (0.35) at −0.10 eV."]}, "run_times": {"this_property": ["Our DFT code, r²SCAN single point with density of states (16 atoms, 7×7×7 k-mesh, 12×12×12 k-mesh for the density of states): 24 s on 16 vCPUs (AMD EPYC)."]}}